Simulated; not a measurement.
{"formula": "Rh2Pt3Sn", "space_group": "Fddd", "property": "magnetic ground state among collinear orders", "method": {"name": "r²SCAN", "program": "dft", "known_error": "On metals with no moment on V to Ni or in an f shell in our tests, it told rightly whether a magnet has a net moment or is an antiferromagnet in 4 of 7, gave moments to 7 of 18 that have no magnetic order, and made weak magnets' moments several times too large. Its competing phases and elements may have used any of our builds. Put on one zero, their energies agreed within 0.13 meV per atom in nine of ten, but about one magnetic run in fifty ended in another state."}, "notes": ["The moments are spins alone, and a site's is that within a sphere whose radius is about 0.4 of its atom's shortest bond.", "A label such as Pt1 counts that element's sites, in the structure's order.", "The values with spin–orbit coupling rest on a further run, with no atom moved and the spins started along c. All the others leave it out.", "The magnetic orders were compared without spin–orbit coupling, which is strong on Rh, and can change which is lowest.", "r²SCAN can give a metal moments that are too large, or that the real one lacks, and can choose the wrong order."], "caution": "Some of these results are doubtful; see the notes after them.", "structure": {"origin_choice": 2, "cell": {"a": 5.639, "b": 7.809, "c": 16.876}, "sites": [["Rh", "16g", 0.125, 0.125, 0.4557], ["Pt", "8a", 0.125, 0.125, 0.125], ["Pt", "16g", 0.125, 0.125, 0.2893], ["Sn", "8b", 0.125, 0.125, 0.625]], "relaxed_in": "r²SCAN", "starting_structure": "a calculated one from the Alexandria database"}, "values": {"magnetic_order": "ferromagnetic", "kind_of_order_is_decided_in_this_method": true, "net_moment_μB_per_formula_unit": 1.73, "magnetisation_T": 0.22, "site_moments_μB": {"Rh": 0.58, "Pt1": 0.26, "Pt2": 0.2}, "spin_polarisation_at_fermi_level_percent": -28, "with_spin_orbit": {"sizes_of_spin_moments_μB": {"Rh": 0.46, "Pt": 0.17}, "net_spin_moment_μB_per_formula_unit": 1.35}, "without_it_on_the_same_k_points": {"sizes_of_spin_moments_μB": {"Rh": 0.57, "Pt": 0.22}, "net_spin_moment_μB_per_formula_unit": 1.7}, "list_of_orders": [{"order": "parallel spins", "energy_meV_per_magnetic_atom": 0}, {"order": "spins opposed in all of the Rh–Rh pairs at 3.92 Å (0.3 μB on Rh and no moment on Pt)", "energy_meV_per_magnetic_atom": 21}, {"order": "no moments", "energy_meV_per_magnetic_atom": 23}]}, "ground_state": {"method": "r²SCAN", "program": "dft", "energy_above_hull_meV_per_atom": 66}, "notes_on_the_results": {"notes": ["By their coarse meshes of k-points, the list's energies can be several meV off.", "The polarisation is averaged over about 0.1 eV, and is negative since it favours the minority spin.", "This is the lowest state found from 11 collinear starts. The list's distances and energies, per Rh, are from rougher runs with fewer k-points, on the structure relaxed from parallel spins. With the two compared states relaxed and with the full k-points, the best other state, which has no moments, lies 17.3 meV per Rh higher."]}}